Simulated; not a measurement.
{"formula": "La5PSe4", "space_group": "I4/mmm", "property": "orbital make-up of the electronic states", "method": {"name": "r²SCAN+rVV10, with Löwdin's projections of the states", "program": "our DFT code", "known_error": "In our tests on 61 crystals, our DFT code and VASP agreed within 0.05 eV on a centre and 1 point on a share nine times in ten, but another choice of orbitals often changes a share by 10 to 60% of itself, and typically moves a centre by 0.1 eV, or by 0.3 for an early metal's d and 0.7 for a metal's p."}, "notes": ["Our DFT code projects the states on free atoms' orbitals, made orthogonal by Löwdin's method, and our own script averages over energy, so counts and shares are approximate.", "A shell's centre is the mean energy of the middle 80% of its filled states, over all its element's atoms, and its marks are the means around their 10% and 90% points. Its count includes its share of the bonds, so a formally empty shell has one too.", "Energies are from the Fermi level, and states are counted down to −12 eV, or −17 for La 5d, P 3p and Se 4p. A shell may have gaps between its marks, so its centre is a mean and needn't be a level. Weight in a distant band can pull a mark far out, and the centre too.", "Densities of states are of both spins, and are converged to about 5%, except beside narrow peaks and in dips. Those at the Fermi level are averaged over about 0.1 eV, so beside a steep edge they take in its tail.", "The rest of the states lies in shells that aren't named, such as most elements' outer s, or in no orbital, as between the atoms. Most metals' empty p shells aren't projected on, so their neighbours' counts and shares take in part of that weight.", "The d shell of La is wide enough to take in part of the neighbours' states, so its weight in the filled states and at the Fermi level can be too high.", "The f shell of La is empty in the free atom, so its count is mixed in from other states, and its weight in the filled states and at the Fermi level depends much on the projection.", "These states are calculated without spin–orbit coupling, which would split Se 4p."], "values": {"filled_shells": {"La 5d": {"electrons_per_atom": 2.1, "centre_eV": null, "lower_mark_eV": null, "upper_mark_eV": -0.3}, "La 4f": {"electrons_per_atom": 0.2, "centre_eV": -2.31, "lower_mark_eV": -4.6, "upper_mark_eV": -0.1}, "P 3p": {"electrons_per_atom": 3.8, "centre_eV": -2.66, "lower_mark_eV": -3.4, "upper_mark_eV": -2.1}, "Se 4p": {"electrons_per_atom": 4.4, "centre_eV": -4.41, "lower_mark_eV": -5.2, "upper_mark_eV": -3.7}}, "states_at_the_fermi_level_per_eV_per_atom": 0.53, "mean_states_per_eV_per_atom_in_ranges_from_the_fermi_level": {"−1.5 to 0 eV": 0.26, "−0.3 to 0 eV": 0.44, "0 to 0.3 eV": 0.58, "0 to 1.5 eV": 1.07}, "shares_at_the_fermi_level_percent": {"La 5d": 72, "La 4f": 16, "Se 4p": 5, "P 3p": 1, "the rest": 5}, "states_at_the_fermi_level_per_eV_per_atom_of_its_element": {"La 5d": 0.77, "La 4f": 0.17, "P 3p": 0.073, "Se 4p": 0.065}}, "structure": {"cell": {"a": 4.293, "c": 30.365}, "sites": [["La", "2a", 0, 0, 0], ["La", "4e", 0, 0, 0.2014], ["La", "4e", 0, 0, 0.4033], ["P", "2b", 0, 0, 0.5], ["Se", "4e", 0, 0, 0.1006], ["Se", "4e", 0, 0, 0.3016]], "relaxed_in": "r²SCAN+rVV10", "starting_structure": "a calculated one from the Alexandria database"}, "ground_state": {"method": "r²SCAN+rVV10", "program": "our DFT code", "energy_above_hull_meV_per_atom": 15, "magnetic_order": "none"}, "notes_on_the_results": {"notes": ["Part of La 5d lies far down, among the s bands, which pull its lower mark down to −9.0 eV, and can pull its centre too, which comes out at −3.23 eV, so neither is given as a value.", "Within 1.5 eV of the Fermi level the density of states, per eV and atom and averaged over about 0.1 eV, is highest (4.21) at the upper end of that range. Within 1.5 eV of the Fermi level it is lowest (0.066) at the lower end of that range."]}, "run_times": {"this_property": ["Our DFT code, r²SCAN+rVV10 single point with density of states (10 atoms, 8×8×8 k-mesh, 16×16×16 k-mesh for the density of states): 50 s on 16 vCPUs (AMD EPYC)."]}}